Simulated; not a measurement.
{"formula": "V8Ga3", "space_group": "C2/m", "property": "altermagnetism and spin splitting", "method": {"name": "r²SCAN", "program": "dft", "known_error": "Its classing of a given order agreed with a second analysis for all 137 antiferromagnets in our tests, so it is as sure as the calculated order and structure."}, "notes": ["In the calculated order, spins are opposed in all of the V1–V3 pairs at 2.61 Å and in all of the V3–V3 pairs at 2.62 Å. An element's sites are numbered as they come in the structure. The real crystal's pattern can be another.", "The remaining notes are on the crystal's structure and ground state.", "r²SCAN can give a metal moments that are too large, or that the real one lacks, and can choose the wrong order."], "values": {"is_altermagnet": false, "largest_spin_moment_within_a_sphere_μB": 1.15}, "structure": {"cell": {"a": 9.059, "b": 3.218, "c": 10.696, "beta": 104.45}, "sites": [["V", "4i", 0.1598, 0, 0.2655], ["V", "4i", 0.265, 0, 0.9055], ["V", "4i", 0.3639, 0, 0.5484], ["V", "4i", 0.4473, 0, 0.1787], ["Ga", "2a", 0, 0, 0], ["Ga", "4i", 0.1051, 0, 0.6419]], "relaxed_in": "r²SCAN", "starting_structure": "a calculated one from the Alexandria database"}, "ground_state": {"method": "r²SCAN", "program": "dft", "energy_above_hull_meV_per_atom": 65, "magnetic_order": "antiferromagnetic"}, "notes_on_the_results": {"notes": ["It isn't an altermagnet, since an inversion takes one spin's atoms to the other's, which makes the two spins' bands the same at every k-point. None of the orders that were searched is one."]}}